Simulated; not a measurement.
{"formula": "Ni14RhGa", "space_group": "Amm2", "property": "relaxed structure and formation energy", "method": {"name": "r²SCAN", "program": "dft", "known_error": "On magnetic metals in our tests, it missed measured formation enthalpies by 0.08 eV per atom and volumes by 2% on average. Its competing phases and elements may have used any of our builds. Put on one zero, their energies agreed within 0.13 meV per atom in nine of ten, but about one magnetic run in fifty ended in another state."}, "notes": ["A learned potential took the relaxation's first steps, and DFT finished it. No distortion of lower symmetry was looked for, except any that an order of spins or orbitals brings, so the crystal may be unstable against one.", "The hull is built from a list of measured and predicted phases of these elements, in the same method. Most of those were relaxed by a learned potential and then loosely by DFT, which in a few left the potential's cell as it was.", "In our tests the cohesive energies of 22 transition metals missed by 0.4 eV per atom on average, and a compound carries its elements' errors in proportion.", "The states at the Fermi level are averaged over about 0.1 eV.", "A label such as Ni1 counts that element's sites, in the structure's order.", "The formation energy is relative to ferromagnetic fcc Ni, fcc Rh and α-Ga.", "Our list of phases has no other structure of this formula, so none was compared.", "r²SCAN can give a metal moments that are too large, or that the real one lacks, and can choose the wrong order."], "structure": {"cell": {"a": 8.142, "b": 4.966, "c": 8.665}, "sites": [["Ni", "2a", 0, 0, 0.0001], ["Ni", "2a", 0, 0, 0.5], ["Ni", "4c", 0.2453, 0, 0.1645], ["Ni", "4c", 0.2478, 0, 0.6657], ["Ni", "4d", 0, 0.2503, 0.749], ["Ni", "4e", 0.5, 0.2486, 0.0807], ["Ni", "8f", 0.2443, 0.2488, 0.9169], ["Rh", "2b", 0.5, 0, 0.3297], ["Ga", "2b", 0.5, 0, 0.831]], "relaxed_in": "r²SCAN", "before_relaxation": {"source": "a calculated one from the Alexandria database", "space_group": "Amm2", "cell": {"a": 8.233, "b": 5.024, "c": 8.761}, "sites": [["Ni", "2a", 0, 0, 0], ["Ni", "2a", 0, 0, 0.5002], ["Ni", "4c", 0.2454, 0, 0.1649], ["Ni", "4c", 0.2478, 0, 0.6654], ["Ni", "4d", 0, 0.2493, 0.7497], ["Ni", "4e", 0.5, 0.2483, 0.0815], ["Ni", "8f", 0.2441, 0.2494, 0.9173], ["Rh", "2b", 0.5, 0, 0.3309], ["Ga", "2b", 0.5, 0, 0.8314]]}}, "values": {"formation_energy_eV_per_atom": -0.04, "energy_above_hull_meV_per_atom": 53, "cohesive_energy_eV_per_atom": 4.63, "band_gap_eV": 0.0, "states_at_fermi_level_per_eV_per_atom": 1.13, "unenhanced_sommerfeld_coefficient_mJ_per_K2_per_mol_of_atoms": 2.67, "density_g_per_cm3": 9.43, "volume_Å3_per_atom": 10.95, "magnetic_order": "ferromagnetic", "kind_of_order_is_decided_in_this_method": true, "net_moment_μB_per_formula_unit": 10.04, "dimensions_of_bonding": 3, "is_polar": true, "nearest_neighbours_Å": {"Ni–Ni": 2.45, "Rh–Ga": 2.48}, "neighbours": {"Ni1, Ni2 and Ni5": "12 Ni at 2.45 to 2.51 Å [anticuboctahedron]", "Ni3": "11 Ni at 2.45 to 2.52 Å and 1 Rh at 2.52 Å [cuboctahedron]", "Ni4": "11 Ni at 2.48 to 2.51 Å and 1 Ga at 2.50 Å [cuboctahedron]", "Ni6": "8 Ni at 2.47 to 2.52 Å, 2 Rh at 2.49 and 2.51 Å and 2 Ga at 2.49 and 2.50 Å [anticuboctahedron]", "Ni7": "10 Ni at 2.45 to 2.52 Å, 1 Ga at 2.53 Å and 1 Rh at 2.54 Å [cuboctahedron]", "Rh": "2 Ga at 2.48 Å and 10 Ni at 2.49 to 2.54 Å [anticuboctahedron]", "Ga": "2 Rh at 2.48 Å and 10 Ni (2 at 2.49, 4 at 2.50 and 4 at 2.53 Å) [anticuboctahedron]"}, "lowest_mixture_of_other_formulas": [{"formula": "Ni", "share_of_atoms": 0.833}, {"formula": "NiRh6Ga5", "space_group": "Immm", "share_of_atoms": 0.125, "formation_energy_eV_per_atom": -0.647, "structure_is_from": "Alexandria"}, {"formula": "Ni3Ga", "space_group": "Pm-3m", "share_of_atoms": 0.042, "formation_energy_eV_per_atom": -0.278, "structure_is_from": "the Materials Project"}], "energy_above_that_mixture_meV_per_atom": 53}, "run_times": {"relaxation_and_ground_state": ["The learned potential PET-OMat, first guess at the structure, which DFT may not use (16 atoms): 11 s on 4 vCPUs (AMD EPYC).", "r²SCAN single point, 2 runs (16 atoms): 18 s (180 k-points, light settings) and 20 s (48 k-points, spin-polarised) on 4 vCPUs (AMD EPYC).", "r²SCAN single point, 14 runs (16 atoms): from 12 s (180 k-points, spin-polarised, light settings) to 2.1 min (1,296 k-points, spin-polarised) on 16 vCPUs, summing to 8.8 min.", "r²SCAN relaxation, 2 runs (16 atoms): 25 s (240 k-points, spin-polarised, 5 steps) and 37 s (256 k-points, 7 steps) on 16 vCPUs.", "r²SCAN single point with band energies (16 atoms, 1,296 k-points, bands at 223 k-points, spin-polarised): 84 s on 16 vCPUs (AMD EPYC).", "Together these used 3.0 vCPU-hours."]}}